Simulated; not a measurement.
{"formula": "Ba8SrB6N12", "space_group": "Pm-3m", "property": "electric field gradients and quadrupole couplings", "method": {"name": "r²SCAN", "program": "dft", "known_error": "In our tests on 74 crystals, 83 quadrupole couplings of various elements lay typically 10% from the measured ones, and within 25% four times in five, though small ones can be far off."}, "notes": ["The gradients are for atoms at rest. Vzz is the tensor's principal value of largest size. A coupling is the size of eQVzz/h, for the isotope's tabulated quadrupole moment Q (Stone, IAEA, INDC(NDS)-0833, 2021). A site's number counts its element's sites in the structure's order.", "The remaining notes are on the crystal's structure and ground state.", "The gap in r²SCAN is typically 20 to 30% too narrow, by our tests."], "values": {"sites": {"Ba": {"Vzz_1e21_V_per_m2": -8.85, "asymmetry": 0.0, "isotope": "137Ba", "quadrupole_coupling_size_MHz": 50.5, "highest_NQR_line_MHz": 25.2}, "Sr": {"Vzz_1e21_V_per_m2": 0.0}, "B1": {"Vzz_1e21_V_per_m2": -3.5, "asymmetry": 0.0, "Vzz_axis": "along ⟨100⟩ (towards a neighbouring N)", "isotope": "11B", "quadrupole_coupling_size_MHz": 3.43, "highest_NQR_line_MHz": 1.72}, "B2": {"Vzz_1e21_V_per_m2": -3.46, "asymmetry": 0.0, "Vzz_axis": "along ⟨100⟩ (towards a neighbouring N)", "isotope": "11B", "quadrupole_coupling_size_MHz": 3.4, "highest_NQR_line_MHz": 1.7}, "N1": {"Vzz_1e21_V_per_m2": -0.91, "asymmetry": 0.0, "isotope": "14N", "quadrupole_coupling_size_MHz": 0.448, "highest_NQR_line_MHz": 0.336}, "N2": {"Vzz_1e21_V_per_m2": -0.87, "asymmetry": 0.0, "isotope": "14N", "quadrupole_coupling_size_MHz": 0.431, "highest_NQR_line_MHz": 0.324}}}, "structure": {"cell": {"a": 7.973}, "sites": [["Ba", "8g", 0.2619, 0.2619, 0.2619], ["Sr", "1a", 0, 0, 0], ["B", "3c", 0, 0.5, 0.5], ["B", "3d", 0.5, 0, 0], ["N", "6e", 0.3306, 0, 0], ["N", "6f", 0.1681, 0.5, 0.5]], "relaxed_in": "r²SCAN", "starting_structure": "a calculated one from the Materials Project"}, "ground_state": {"method": "r²SCAN", "program": "dft", "energy_above_hull_meV_per_atom": 0, "magnetic_order": "none"}, "notes_on_the_results": {"notes": ["By Löwdin's projections, B1's p orbital along the axis of Vzz holds 0.82 electrons, and the two across it 0.68 each on average; B2's p orbital along the axis of Vzz holds 0.81 electrons, and the two across it 0.68 each on average. These counts move charge from anions to cations, so they compare only between sites with like neighbours, and to about 0.03 electron. In our tests an imbalance of under 0.2 electron followed the gradient poorly."]}, "run_times": {"this_property": ["r²SCAN single point with electric field gradients (27 atoms, 5×5×5 k-mesh): 11 s on 4 vCPUs (AMD EPYC).", "r²SCAN single point (27 atoms, 5×5×5 k-mesh): 16 s on 4 vCPUs (AMD EPYC).", "Together these used 1.8 vCPU-minutes."]}}